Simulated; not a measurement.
{"formula": "SrCl2", "space_group": "Fm-3m", "property": "the elastic constants, and the bulk, shear and Young's moduli", "method": {"name": "small strains, starting from the crystal as relaxed in r²SCAN+D4", "program": "our DFT code", "run_in": "r²SCAN+D4", "as_run": ["Our DFT code strained the relaxed crystal, in r²SCAN+D4."], "in_general": "The cell is strained slightly along each independent direction, its atoms are relaxed, and the elastic constants are read from the stresses, in the ground state's own method and magnetic order. The moduli are Hill's means for a dense polycrystal at 0 K. They say how a perfect crystal gives at first, and nothing of when it yields or breaks. Our DFT code, VASP or ABINIT gives the forces and stresses, and our own scripts fit the constants to them. Outside our DFT code they also relax the atoms, and they correct VASP's stress for its cutoff."}, "notes": ["Our DFT code strained the relaxed crystal, in r²SCAN+D4."], "values": {"bulk_modulus_in_GPa": 39, "shear_modulus_in_GPa": 15, "Young's_modulus_in_GPa": 41}, "structure": {"cell": {"a": 6.969}, "sites": [["Sr", "4a", 0, 0, 0], ["Cl", "8c", 0.25, 0.25, 0.25]], "relaxed_in": "r²SCAN+D4", "starting_structure": "a measured one from the Crystallography Open Database"}, "notes_on_the_results": {"notes": ["Elastic constants in GPa (atoms relaxed under strains of about 1%): C₁₁ = 75.9, C₁₂ = 20.2, C₄₄ = 10.1.", "A polycrystal, by Hill's mean: bulk modulus 38.8 GPa, shear modulus 15.4 GPa, Young's modulus 40.8 GPa, Poisson's ratio 0.32.", "A scan of these strained cells with the program dftd4 found no sharp step in D4."]}, "run_times": {"this_calculation": ["Our DFT code, r²SCAN+D4 relaxation in a fixed cell for the elastic constants, 3 runs (3 atoms, 6×6×6 k-mesh): from 3 s (1 step) to 5 s (3 steps) on 4 vCPUs, summing to 12 s.", "dftd4, D4 dispersion coefficients under strain (3 atoms): 1 s on 4 vCPUs (Intel Xeon).", "Together these used 52 vCPU-seconds."]}}